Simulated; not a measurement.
{"formula": "Ba2Zn3Sn", "space_group": "Fmmm", "property": "optical response and colour of a metal", "method": {"name": "r²SCAN", "program": "dft", "known_error": "In our tests on 21 metals, its reflectance near 633 nm missed the measured one by 4 percentage points in the median, but by 19 to 28 in copper, TiN and AuAl₂, and in an earlier test by 38 in VN."}, "notes": ["The spectrum is that of independent particles, without local fields or spin–orbit coupling. The free electrons' damping isn't calculated, but taken as 0.1 eV. The transitions between bands are smeared by 0.1 eV, and their lifetimes, which would smooth peaks and dips, are left out.", "A reflectance is a flat surface's at normal incidence, and the colour is that of its mirror reflection in daylight. They and ε are means over polarisations. The film is free-standing and has that mean ε, and the sunlight is AM1.5G. The sphere is far smaller than the wavelength, and a value for a range is a mean over photon energy. The dip is the lowest clear local minimum from 390 to 750 nm, and its place is only rough.", "The lowest plasmon is taken as the first energy at which ε₁ rises through zero with an ε₂ under 2, or under 5 if that zero is sharp. The strongest peak of energy loss can lie far higher. Over 8 eV ε₁ often grazes zero, so the plasmon can be many eV wide, and another zero could have counted. Its energy hasn't been tested against measurement."], "values": {"unscreened_plasma_energy_of_free_electrons_eV": 2.42, "least_unscreened_plasma_energy_over_polarisations_eV": 1.72, "polarisation_of_plasmon_and_onset": "along a", "lowest_plasmon_eV": 9.73, "interband_onset_eV": null, "reflectance_percent": {"450 nm": 38, "550 nm": 40, "633 nm": 52, "650 nm": 53}, "permittivity_at_633_nm": {"ε1": -4.4, "ε2": 9.0}, "dip_in_reflectance": {"wavelength_nm": 510, "reflectance_percent": 33}, "interband_ε2": {"0.5 eV": 63, "0.75 eV": 46, "1 eV": 29, "1.25 eV": 23, "1.5 eV": 17, "2 eV": 8.5, "3 eV": 8.9, "5 eV": 5.2}, "plasmonic_quality_−ε1/ε2_at_633_nm": 0.49, "colour_CIELAB": {"L*": 70, "a*": 11, "b*": 5, "C*": 12}, "sunlight_absorbed_by_an_opaque_piece_percent": 48, "daylight_through_a_10_nm_film_percent": 49, "width_of_hyperbolic_range_eV": 0.0, "absorption_of_a_small_sphere_in_water_um2_per_um3": {"400 to 700 nm": 23, "700 to 1350 nm": 7.9}, "mean_interband_ε2_from_800_to_2500_nm": 34}, "structure": {"cell": {"a": 9.39, "b": 9.635, "c": 16.016}, "sites": [["Ba", "8f", 0.25, 0.25, 0.25], ["Ba", "8h", 0, 0.2328, 0], ["Zn", "8i", 0, 0, 0.1653], ["Zn", "16n", 0.2487, 0, 0.0808], ["Sn", "8i", 0, 0, 0.3359]], "relaxed_in": "r²SCAN", "starting_structure": "a calculated one from the Alexandria database"}, "ground_state": {"method": "r²SCAN", "program": "dft", "energy_above_hull_meV_per_atom": 87, "magnetic_order": "none"}, "notes_on_the_results": {"notes": ["The free electrons' plasma energy is 2.42 eV (2.7 along a, 1.7 along b and 2.7 along c). The plasmon is given for light polarised along a, where the crystal conducts best. That polarisation's ε₁ first rises through zero at 0.33 eV, but with an ε₂ of 89 that is too damped to count as a plasmon. The lowest zero that is sharp, or has little loss, is the plasmon at 9.73 eV.", "Up to 8 eV, the mean ε₂ of the transitions between bands has local peaks of 64 at 0.5 eV and 9.7 at 2.8 eV. For light polarised along a, the ε₂ of the transitions between bands is already over 1 at 0.3 eV, the lowest energy that is looked at, so no onset is given. A clear window, in which it stays under 1 just above the plasmon, is looked for only where the plasmon lies under 5 eV.", "At 633 nm, by axis, ε is −6.6 + 10i along a, 1.9 + 7.0i along b and −8.6 + 9.8i along c. Depending on the polarisation, it reflects 59% along a, 32% along b and 65% along c, a contrast of 33 points.", "Between 0.5 and 5 eV, a small sphere of it in water absorbs with its most prominent peak at 2.26 eV, where its cross-section for each volume is 29 μm² per μm³ and ε is −2.8 + 6.6i for the polarisation that absorbs most. By 5 eV that cross-section has risen further, to 91. The sphere's plasmon needs ε₁ near −3.5 and a small ε₂.", "From 2.78 eV to 5.36 eV, ε₁ is negative for one polarisation and positive for another, and that is the widest of several such stretches. But to count as hyperbolic it has to be larger in size than ε₂ in both, and no such range is 0.05 eV wide. Within that stretch it comes nearest at 3.16 eV, where ε is −3.0 + 9.2i along a, 5.1 + 5.4i along b and −3.7 + 9.0i along c."]}, "run_times": {"this_property": ["r²SCAN single point with independent-particle optics (12 atoms, 192 k-points, 48-point k-mesh for the optics, 189 bands, k·p interpolation between the k-points): 2.6 min on 4 vCPUs (AMD EPYC)."]}}